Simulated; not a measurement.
{"formula": "NaBa4B3N6", "space_group": "Im-3m", "property": "dielectric response", "method": {"name": "r²SCAN perturbation theory, at 0 K", "program": "dft", "known_error": "In our tests against measurements, in r²SCAN, electronic permittivities of main-group and closed-shell compounds were typically 4% too high (65 crystals), and static ones under 20 were 4% off (85, mostly measured at room temperature)."}, "notes": ["The indices and the reflectance, at normal incidence, hold well below the gap and above the vibrations, and the polarisability is by Clausius and Mossotti's relation.", "Tensors have x along a and y in the plane of a and b, and a Born tensor is that of the atom at its site's listed position, with a row for each direction of the field.", "The listed frequencies are harmonic, at Γ and transverse, with each degenerate set given once. Stability away from Γ wasn't calculated.", "The remaining notes are on the crystal's structure and ground state.", "The gap in r²SCAN is typically 20 to 30% too narrow, by our tests."], "values": {"static_permittivity": 16.6, "electronic_permittivity": 4.04, "ionic_permittivity": 12.5, "refractive_index": 2.01, "principal_refractive_indices": [2.01, 2.01, 2.01], "birefringence": 0.0, "reflectance_below_the_gap": 0.113, "electronic_polarisability_Å3_per_formula_unit": 29.8, "static_permittivity_tensor": [[16.6, 0, 0], [0, 16.6, 0], [0, 0, 16.6]], "electronic_permittivity_tensor": [[4.04, 0, 0], [0, 4.04, 0], [0, 0, 4.04]], "born_charges_e": [{"site": "Na", "mean": 1.27}, {"site": "Ba", "mean": 2.7, "tensor": [[2.7, -0.08, -0.08], [-0.08, 2.7, -0.08], [-0.08, -0.08, 2.7]]}, {"site": "B", "mean": 0.72, "tensor": [[3.27, 0, 0], [0, -0.56, 0], [0, 0, -0.56]]}, {"site": "N", "mean": -2.37, "tensor": [[-3.14, 0, 0], [0, -1.98, 0], [0, 0, -1.98]]}], "infrared_active_frequencies_cm-1": [96, 149, 177, 204, 600, 1655], "permittivity_that_each_adds": [0.09, 9.13, 0.94, 2.17, 0.05, 0.15], "other_optical_frequencies_cm-1": [47, 71, 95, 190, 229, 318, 604, 1033, 1039], "highest_polar_longitudinal_frequency_cm-1": 1687}, "structure": {"cell": {"a": 7.913}, "sites": [["Na", "2a", 0, 0, 0], ["Ba", "8c", 0.25, 0.25, 0.25], ["B", "6b", 0, 0.5, 0.5], ["N", "12e", 0.3297, 0, 0]], "relaxed_in": "r²SCAN", "starting_structure": "a measured one from the Crystallography Open Database"}, "ground_state": {"method": "r²SCAN", "program": "dft", "energy_above_hull_meV_per_atom": 0, "magnetic_order": "none"}, "notes_on_the_results": {"notes": ["Of the 12.5 that the ions add to the mean permittivity, 9.13 comes from the vibration at 149 cm⁻¹ (kinetic energy 63% N, 23% B and 14% Ba) and 2.17 from that at 204 cm⁻¹ (46% Na, 35% N and 12% B). The polar vibrations' mean frequency, weighted by what each adds and taken over inverse squares, is 159 cm⁻¹.", "The lowest optical vibration's kinetic energy is 100% Ba, and the highest one's 73% B and 27% N.", "The structure's symmetry forbids piezoelectricity."]}, "run_times": {"this_property": ["r²SCAN DFPT Γ-point phonons, permittivity and Born charges with their ground state (14 atoms, 4×4×4 k-mesh, further k-points of its own for the field's response): 14 s on 16 vCPUs (AMD EPYC)."]}}